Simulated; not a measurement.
{"formula": "C13H13Cl3CuN4O2", "space_group": "P-1", "property": "orbital make-up of the electronic states", "method": {"name": "r²SCAN+rVV10, with Löwdin's projections of the states", "program": "our DFT code", "known_error": "In our tests on 61 crystals, our DFT code and VASP agreed within 0.05 eV on a centre and 1 point on a share nine times in ten, but another choice of orbitals often changes a share by 10 to 60% of itself, and typically moves a centre by 0.1 eV, or by 0.3 for an early metal's d and 0.7 for a metal's p."}, "notes": ["Our DFT code projects the states on free atoms' orbitals, made orthogonal by Löwdin's method, and our own script averages over energy, so counts and shares are approximate.", "A shell's centre is the mean energy of the middle 80% of its filled states, over all its element's atoms, and its marks are the means around their 10% and 90% points. Its count includes its share of the bonds, so a formally empty shell has one too.", "Energies are from the valence-band top, and states are counted down to −12 eV. A shell may have gaps between its marks, so its centre is a mean and needn't be a level. Weight in a distant band can pull a mark far out, and the centre too.", "The shares of the highest filled and the lowest empty state are means over any states that are degenerate with them. Those within 0.3 eV can differ, since a flatter band nearby can outweigh that state.", "The rest of the states lies in shells that aren't named, such as most elements' outer s, or in no orbital, as between the atoms. Most metals' empty p shells aren't projected on, so their neighbours' counts and shares take in part of that weight.", "The remaining notes are on the crystal's structure and ground state.", "r²SCAN binds monovalent Cu in halides too weakly against divalent Cu and the metal, by 0.3 to 0.5 eV for each Cu atom in our tests against measurement. So it makes the real CuCl, CuBr and CuI unstable, and halides with less Cu too stable.", "Without a U, the gap in r²SCAN+rVV10 of a compound with moments on an open d shell can be several times too narrow.", "r²SCAN+rVV10 can choose the wrong magnetic order, or give one to a crystal that really has none."], "caution": "Some of these results are doubtful; see the notes after them.", "structure": {"cell": {"a": 8.703, "b": 9.149, "c": 9.712, "alpha": 80.85, "beta": 80.87, "gamma": 84.84}, "sites": [["Cu", "2i", 0.1971, 0.2522, 0.209], ["C", "2i", 0.0479, 0.5217, 0.8011], ["C", "2i", 0.0507, 0.2588, 0.8869], ["C", "2i", 0.093, 0.9059, 0.6599], ["C", "2i", 0.1069, 0.721, 0.0678], ["C", "2i", 0.1228, 0.6541, 0.7356], ["C", "2i", 0.1321, 0.3823, 0.8199], ["C", "2i", 0.1823, 0.5798, 0.091], ["C", "2i", 0.2524, 0.9124, 0.6106], ["C", "2i", 0.2845, 0.6521, 0.6886], ["C", "2i", 0.2946, 0.3825, 0.7694], ["C", "2i", 0.3497, 0.7857, 0.6259], ["C", "2i", 0.3661, 0.5108, 0.7081], ["C", "2i", 0.4567, 0.6765, 0.2921], ["O", "2i", 0.1265, 0.6437, 0.4136], ["O", "2i", 0.3481, -0.0023, 0.9066], ["N", "2i", 0.0302, 0.7806, 0.722], ["N", "2i", 0.107, 0.4618, 0.1548], ["N", "2i", 0.4082, 0.2682, 0.7668], ["N", "2i", 0.4792, 0.5304, 0.3294], ["H", "2i", 0.0182, 0.6732, 0.445], ["H", "2i", 0.0133, 1.0039, 0.6508], ["H", "2i", 0.1116, 0.15, 0.9022], ["H", "2i", 0.1346, 0.5364, 0.4381], ["H", "2i", 0.1741, 0.8129, 0.0141], ["H", "2i", 0.2956, 0.0184, 0.5609], ["H", "2i", 0.3062, 0.5604, 0.0563], ["H", "2i", 0.3365, 0.0018, 1.0079], ["H", "2i", 0.3449, 0.7376, 0.3081], ["H", "2i", 0.3944, 0.1577, 0.8152], ["H", "2i", 0.426, 0.916, 0.8905], ["H", "2i", 0.3923, 0.4594, 0.3732], ["H", "2i", 0.4744, 0.7878, 0.591], ["Cl", "2i", 0.2316, 0.3004, 0.4607], ["Cl", "2i", 0.2648, 0.0055, 0.2302], ["Cl", "2i", 0.4381, 0.3026, 0.0936]], "relaxed_in": "r²SCAN+rVV10", "starting_structure": "a measured one from the Crystallography Open Database"}, "values": {"filled_shells": {"Cu 3d": {"electrons_per_atom": 9.3, "centre_eV": -2.1, "lower_mark_eV": -3.8, "upper_mark_eV": -0.5}, "C 2p": {"electrons_per_atom": 2.6, "centre_eV": -5.42, "lower_mark_eV": -9.5, "upper_mark_eV": -1.5}, "O 2p": {"electrons_per_atom": 5.0, "centre_eV": -4.07, "lower_mark_eV": -7.8, "upper_mark_eV": -1.4}, "N 2p": {"electrons_per_atom": 3.4, "centre_eV": -5.72, "lower_mark_eV": -10.2, "upper_mark_eV": -2.1}, "H 1s": {"electrons_per_atom": 0.5, "centre_eV": -6.65, "lower_mark_eV": -9.9, "upper_mark_eV": -3.8}, "Cl 3p": {"electrons_per_atom": 5.6, "centre_eV": -1.68, "lower_mark_eV": -3.3, "upper_mark_eV": -0.6}}, "shares_within_0.3_eV_of_the_valence_band_top_percent": {"Cl 3p": 43, "Cu 3d": 36, "N 2p": 10, "C 2p": 6, "H 1s": 1, "O 2p": 1, "the rest": 5}, "shares_within_0.3_eV_of_the_conduction_band_bottom_percent": {"Cu 3d": 54, "Cl 3p": 23, "N 2p": 12, "C 2p": 3, "H 1s": 1, "the rest": 7}, "shares_of_the_highest_filled_state_percent": {"Cl 3p": 44, "Cu 3d": 27, "N 2p": 16, "C 2p": 5, "H 1s": 1, "the rest": 7}, "shares_of_the_lowest_empty_state_percent": {"Cu 3d": 54, "Cl 3p": 23, "N 2p": 12, "C 2p": 3, "H 1s": 1, "the rest": 7}}, "ground_state": {"method": "r²SCAN+rVV10", "program": "our DFT code", "energy_above_hull_meV_per_atom": 175, "magnetic_order": "antiferromagnetic", "kind_of_order_is_decided_in_this_method": false}, "notes_on_the_results": {"notes": ["What a shell has below the lowest energy that is counted, as in the 2s bands of N, O and F, is left out, so its count can be short. That limit may run through a band here, so the marks and centres of N 2p may depend on it.", "The remaining notes are on the crystal's structure and ground state.", "The magnetic order is undecided, since the lowest states are too close to rank with confidence."]}, "run_times": {"this_property": ["Our DFT code, r²SCAN+rVV10 single point with density of states (72 atoms, 3×3×3 k-mesh, 252-point k-mesh for the density of states, spin-polarised): 7.7 min on 16 vCPUs (AMD EPYC)."]}}